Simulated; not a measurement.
{"formula": "Cu2Al2Te3S", "space_group": "C2", "property": "lattice thermal conductivity", "of": {"temperature_K": 300}, "method": {"name": "the phonons' Boltzmann equation with three-phonon, four-phonon and isotope scattering, and wave-like tunnelling between branches, on forces from r²SCAN+rVV10", "program": "The DFT code, phono3py 4.13 and FourPhonon 1.3, with our own scripts for the force constants", "known_error": "In our test of r²SCAN near 300 K on 44 crystals that are bonded in three dimensions, it lay typically 13% above single crystals' measured values and 50% above polycrystals', and one in ten was off by a factor of 2."}, "notes": ["Te and S are ordered here on sites with like surroundings, over which a real sample may mix them at random. The conductivity is the ordered model's. Scattering by disorder is left out, so the disordered alloy's may be several times lower, above all where it mixes unlike masses.", "The conductivity is a mean over directions, for the perfect lattice as it is at 0 K, whether or not that survives to this temperature.", "The force constants were fitted to the forces in 178 randomly displaced supercells, with Born charges found by perturbation theory with r²SCAN.", "The strongest bonds set the cubic forces' share, which says little of a loosely held atom.", "The carriers' medians are weighted by the heat that each mode carries, and that of the free path needn't be the product of the other two. These medians follow whichever modes still carry the heat, so more scattering can raise them.", "Branches are counted from the lowest at each wavevector.", "The phonons' mesh has 1,430 wavevectors, and a listed mode's share of the heat is that of all its equivalent wavevectors together. The modes nearest Γ also stand for the longer waves that the mesh misses, so their shares, and those of the lowest frequencies, depend on the mesh.", "Tunnelling between branches is in the conductivity, and is left out of the shares of the heat and of the medians.", "The grains' walls are taken to scatter every phonon. The values by axis within one grain have the bulk crystal's tunnelling.", "An element's sites are numbered in the order in which the structure lists them.", "Wavevectors q are in the reciprocal axes of the conventional cell.", "The values leave out spin–orbit coupling.", "The remaining notes are on the crystal's structure and ground state.", "r²SCAN+rVV10 puts Cu's and Ag's filled d levels too high, so such a compound's gap is typically 0.6 to 1.1 eV too narrow, and can close."], "values": {"conductivity_W_per_m_K": 7.8, "conductivity_by_axis_W_per_m_K": {"a": 8.2, "b": 7.2, "c": 7.8}, "isotopically_pure_conductivity_W_per_m_K": 7.9, "conductivity_in_100_nm_grains_W_per_m_K": 3.2, "conductivity_by_axis_within_one_100_nm_grain_W_per_m_K": {"a": 3.1, "b": 3.2, "c": 3.2}, "frequency_below_which_heat_is_carried_in_100_nm_grains_cm-1": {"50%": 46, "90%": 94}, "percent_of_heat_by_the_lowest_three_branches_in_100_nm_grains": 75, "lattice_thermal_diffusivity_mm2_per_s": 5.0, "isochoric_heat_capacity_MJ_per_m3_K": 1.56, "heat_carriers": {"median_free_path_nm": 180, "median_speed_km_per_s": 2.2, "median_lifetime_ps": 75, "percent_of_heat_capacity_that_carries_half_the_heat": 0.62}, "frequency_below_which_heat_is_carried_cm-1": {"50%": 34, "90%": 64}, "percent_of_heat_by_frequency_cm-1": {"0 to 20": 19, "20 to 30": 20, "30 to 40": 24, "40 to 50": 19, "50 to 60": 8, "60 to 70": 2, "70 to 80": 2, "80 to 90": 1, "over 90": 5}, "percent_of_heat_by_branch": {"1": 36, "2": 31, "3": 22, "4": 1, "5": 2, "6": 1, "7 to 24": 6}, "modes_that_carry_the_most_heat": [{"branch": 3, "at": "q = (1/5, 0, 0)", "equivalent_wavevectors": 2, "frequency_cm-1": 24, "speed_km_per_s": 4.1, "lifetime_ps": 190, "percent_of_heat": 2.4}, {"branch": 3, "at": "q = (1/5, 1/13, 0)", "equivalent_wavevectors": 4, "frequency_cm-1": 33, "speed_km_per_s": 4.3, "lifetime_ps": 100, "percent_of_heat": 2.3}, {"branch": 3, "at": "q = (0, 1/13, 0)", "equivalent_wavevectors": 2, "frequency_cm-1": 18, "speed_km_per_s": 4.1, "lifetime_ps": 220, "percent_of_heat": 2.1}, {"branch": 3, "at": "q = (0, 1/13, 1/11)", "equivalent_wavevectors": 4, "frequency_cm-1": 34, "speed_km_per_s": 4.5, "lifetime_ps": 85, "percent_of_heat": 2.1}, {"branch": 3, "at": "q = (0, 0, 1/11)", "equivalent_wavevectors": 2, "frequency_cm-1": 26, "speed_km_per_s": 4.4, "lifetime_ps": 140, "percent_of_heat": 2.0}, {"branch": 1, "at": "q = (1/5, 0, 0)", "equivalent_wavevectors": 2, "frequency_cm-1": 16, "speed_km_per_s": 2.7, "lifetime_ps": 350, "percent_of_heat": 1.9}, {"branch": 1, "at": "q = (1/5, 0, −1/11)", "equivalent_wavevectors": 2, "frequency_cm-1": 13, "speed_km_per_s": 2.4, "lifetime_ps": 430, "percent_of_heat": 1.9}, {"branch": 3, "at": "q = (1/5, 0, −1/11)", "equivalent_wavevectors": 2, "frequency_cm-1": 28, "speed_km_per_s": 4.4, "lifetime_ps": 120, "percent_of_heat": 1.9}], "heat_capacity_weighted_anharmonic_linewidth_percent_of_frequency": 1.7, "cubic_forces_at_classical_thermal_displacements_percent_of_harmonic": 20, "four_phonon_percent_of_heat_carrying_phonons_scattering": 14, "tunnelling_percent_of_conductivity": 1}, "structure": {"cell": {"a": 12.879, "b": 5.823, "c": 5.836, "beta": 116.21}, "sites": [["Cu", "4c", 0.1137, 0, 0.8369], ["Al", "4c", 0.1178, 0.4522, 0.387], ["Te", "2a", 0, 0.7277, 0], ["Te", "4c", 0.2496, 0.7212, 0.7611], ["S", "2b", 0, 0.229, 0.5]], "relaxed_in": "r²SCAN+rVV10", "starting_structure": "a calculated one from the Open Quantum Materials Database"}, "ground_state": {"method": "r²SCAN+rVV10", "program": "dft", "energy_above_hull_meV_per_atom": 33, "magnetic_order": "none"}, "notes_on_the_results": {"notes": ["The conductivity would be 17% higher without four-phonon scattering, and 1% lower in the relaxation-time approximation.", "Our own correction for the longest sound waves, which phono3py's mesh samples poorly, gives 14% of the conductivity.", "By the fitted force constants, the lowest optical mode at Γ is 63 cm⁻¹, with 48% of its kinetic energy on Te (29% on Te2 and 19% on Te1) and 46% on Cu; and the lowest mode of the waves that double the cell, at q = (1/2, 1/2, 1/2), is 48 cm⁻¹, with 63% of its kinetic energy on Te (54% on Te2) and 33% on Cu.", "A separate calculation of its harmonic spectrum, by frozen waves, found no imaginary mode at its own wavevectors."]}, "run_times": {"this_property": ["Drawing of randomly displaced supercells: 2 s on 4 vCPUs (AMD EPYC).", "r²SCAN+rVV10 single point, 144 runs: from 7 s (32 atoms, 9 k-points) to 20 s (40 atoms, 12 k-points) on 16 vCPUs (AMD EPYC), summing to 29 min.", "r²SCAN+rVV10 single point, 38 runs (24 atoms): from 16 s (9 k-points) to 36 s (12 k-points) on 4 vCPUs (AMD EPYC), summing to 15 min.", "r²SCAN DFPT permittivity and Born charges with their ground state (8 atoms, 128 k-points, further k-points of its own for the field's response): 69 s on 16 vCPUs (AMD EPYC).", "phono3py and FourPhonon, phonon Boltzmann transport with three-phonon scattering and randomly sampled four-phonon processes, after a fit of force constants to given forces (8 atoms, 1,430 three-phonon q-points): 6.1 min on 16 vCPUs (AMD EPYC).", "Together these used 11 vCPU-hours."]}}